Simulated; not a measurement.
{"formula": "Ag3Ni3PdO8", "space_group": "C2/m", "property": "orbital make-up of the electronic states", "method": {"name": "r²SCAN+U (U = 2.4 eV on Ni), with Löwdin's projections of the states", "program": "our DFT code", "known_error": "In our tests on eleven compounds of Cr to Ni, VASP's U, which acts on other orbitals than our DFT code's, gave the d states 1 to 9 points more of the valence edge, in one made the lowest empty state another band's, and moved the d states' centre up by up to 0.4 eV and the anion's p down by up to 0.6 in the five where those were compared, while another choice of orbitals often changes a share by 10 to 60% of itself."}, "notes": ["Our DFT code projects the states on free atoms' orbitals, made orthogonal by Löwdin's method, and our own script averages over energy, so counts and shares are approximate.", "A shell's centre is the mean energy of the middle 80% of its filled states, over all its element's atoms, and its marks are the means around their 10% and 90% points. Its count includes its share of the bonds, so a formally empty shell has one too.", "What a shell has below the lowest energy that is counted, as in the 2s bands of N, O and F, is left out, so its count can be short.", "Energies are from the Fermi level, and states are counted down to −12 eV. A shell may have gaps between its marks, so its centre is a mean and needn't be a level. Weight in a distant band can pull a mark far out, and the centre too.", "The U lowers the filled states of the shell that it acts on and raises the empty ones, so these figures depend on its size.", "Densities of states are of both spins, and are converged to about 5%, except beside narrow peaks and in dips. Those at the Fermi level are averaged over about 0.1 eV, so beside a steep edge they take in its tail.", "The rest of the states lies in shells that aren't named, such as most elements' outer s, or in no orbital, as between the atoms. Most metals' empty p shells aren't projected on, so their neighbours' counts and shares take in part of that weight.", "The remaining notes are on the crystal's structure and ground state.", "r²SCAN+U can choose the wrong magnetic order, or give one to a crystal that really has none."], "caution": "The crystal's structure or ground state is in some doubt; see the notes after the results.", "values": {"filled_shells": {"Ag 4d": {"electrons_per_atom": 9.7, "centre_eV": -3.49, "lower_mark_eV": -5.2, "upper_mark_eV": -1.9}, "Ni 3d": {"electrons_per_atom": 8.1, "centre_eV": -3.67, "lower_mark_eV": -6.2, "upper_mark_eV": -1.7}, "Pd 4d": {"electrons_per_atom": 7.8, "centre_eV": -4.4, "lower_mark_eV": -7.1, "upper_mark_eV": -1.5}, "O 2p": {"electrons_per_atom": 5.0, "centre_eV": -3.99, "lower_mark_eV": -6.8, "upper_mark_eV": -1.3}}, "states_at_the_fermi_level_per_eV_per_atom": 0.15, "mean_states_per_eV_per_atom_in_ranges_from_the_fermi_level": {"−1.5 to 0 eV": 0.43, "−0.3 to 0 eV": 0.15, "0 to 0.3 eV": 0.17, "0 to 1.5 eV": 0.17}, "shares_at_the_fermi_level_percent": {"O 2p": 52, "Ni 3d": 26, "Ag 4d": 14, "Pd 4d": 1, "the rest": 8}, "states_at_the_fermi_level_per_eV_per_atom_of_its_element": {"Ag 4d": 0.1, "Ni 3d": 0.2, "Pd 4d": 0.032, "O 2p": 0.15}}, "structure": {"cell": {"a": 10.426, "b": 5.776, "c": 7.438, "beta": 124.23}, "sites": [["Ag", "2a", 0, 0, 0], ["Ag", "4e", 0.25, 0.25, 0], ["Ni", "2c", 0, 0, 0.5], ["Ni", "4f", 0.25, 0.25, 0.5], ["Pd", "2d", 0, 0.5, 0.5], ["O", "4i", 0.1106, 0, 0.3386], ["O", "4i", 0.3924, 0, 0.652], ["O", "8j", 0.1454, 0.2417, 0.6701]], "relaxed_in": "r²SCAN+U (U = 2.4 eV on Ni)", "starting_structure": "a calculated one from the Alexandria database"}, "ground_state": {"method": "r²SCAN+U", "program": "our DFT code", "energy_above_hull_meV_per_atom": 36, "magnetic_order": "ferrimagnetic", "kind_of_order_is_decided_in_this_method": false}, "notes_on_the_results": {"notes": ["Within 1.5 eV of the Fermi level the density of states, per eV and atom and averaged over about 0.1 eV, is highest (0.87) at the lower end of that range. Within 1.5 eV of the Fermi level it is lowest (0.065) at +0.90 eV.", "The remaining notes are on the crystal's structure and ground state.", "The magnetic order is undecided, since the lowest states are too close to rank with confidence.", "The electrons with a U may settle in several states, and this is the lowest that a search found in this cell.", "The crystal comes out as a metal with its U, which suits insulators: a U favours moments, and an order of charges or orbitals that would open a gap can be missed."]}, "run_times": {"this_property": ["Our DFT code, r²SCAN+U single point with density of states (15 atoms, 8×8×8 k-mesh, 14×14×14 k-mesh for the density of states, spin-polarised): 3.3 min on 16 vCPUs (AMD EPYC)."]}}